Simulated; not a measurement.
{"formula": "Ba3Al2S6", "space_group": "C2/c", "property": "lattice thermal conductivity", "of": {"temperature_K": 600}, "method": {"name": "the phonons' Boltzmann equation with three-phonon, four-phonon and isotope scattering, and wave-like tunnelling between branches, on forces from r²SCAN+rVV10", "program": "The DFT code, phono3py 4.13 and FourPhonon 1.3, with our own scripts for the force constants", "known_error": "In our test of r²SCAN near 300 K on 7 crystals with such strongly damped phonons, it was typically a factor of 1.4 from the measured value, and mostly too low."}, "notes": ["The crystal is taken as perfectly ordered, and any mixing of its elements on one kind of site, as in a solid solution, would usually lower the conductivity, and greatly if their masses differ widely.", "The conductivity is a mean over directions, for the perfect lattice as it is at 0 K, whether or not that survives to this temperature.", "The force constants were fitted to the forces in 70 randomly displaced supercells, with Born charges found by perturbation theory with r²SCAN.", "The strongest bonds set the cubic forces' share, which says little of a loosely held atom.", "The carriers' medians are weighted by the heat that each mode carries, and that of the free path needn't be the product of the other two. These medians follow whichever modes still carry the heat, so more scattering can raise them.", "Branches are counted from the lowest at each wavevector.", "The phonons' mesh has 294 wavevectors, and a listed mode's share of the heat is that of all its equivalent wavevectors together. The modes nearest Γ also stand for the longer waves that the mesh misses, so their shares, and those of the lowest frequencies, depend on the mesh.", "Tunnelling between branches is in the conductivity, and is left out of the shares of the heat and of the medians.", "An element's sites are numbered in the order in which the structure lists them.", "Wavevectors q are in the reciprocal axes of the conventional cell. After ≡ comes the shortest equivalent one.", "The remaining notes are on the crystal's structure and ground state.", "The gap in r²SCAN+rVV10 is typically 20 to 30% too narrow, by our tests."], "caution": "Some of these results are doubtful; see the notes after them.", "structure": {"cell": {"a": 9.053, "b": 14.452, "c": 8.983, "beta": 91.94}, "sites": [["Ba", "4e", 0, 0.0358, 0.25], ["Ba", "8f", 0.0987, 0.3627, 0.01], ["Al", "8f", 0.1831, 0.1652, 0.5672], ["S", "8f", 0.0587, 0.1433, 0.9565], ["S", "8f", 0.1833, 0.4503, 0.3366], ["S", "8f", 0.2273, 0.3069, 0.6675]], "relaxed_in": "r²SCAN+rVV10", "starting_structure": "a guess, made by putting other elements into another crystal's structure, and relaxing or resizing it with learned potentials"}, "values": {"conductivity_W_per_m_K": 0.63, "conductivity_by_axis_W_per_m_K": {"a": 0.76, "b": 0.5, "c": 0.64}, "isotopically_pure_conductivity_W_per_m_K": 0.63, "conductivity_in_100_nm_grains_W_per_m_K": 0.56, "conductivity_by_axis_within_one_100_nm_grain_W_per_m_K": {"a": 0.67, "b": 0.47, "c": 0.55}, "frequency_below_which_heat_is_carried_in_100_nm_grains_cm-1": {"50%": 34, "90%": 161}, "percent_of_heat_by_the_lowest_three_branches_in_100_nm_grains": 67, "lattice_thermal_diffusivity_mm2_per_s": 0.42, "isochoric_heat_capacity_MJ_per_m3_K": 1.51, "heat_carriers": {"median_free_path_nm": 8.8, "median_speed_km_per_s": 2.0, "median_lifetime_ps": 4.0, "percent_of_heat_capacity_that_carries_half_the_heat": 0.57}, "frequency_below_which_heat_is_carried_cm-1": {"50%": 32, "90%": 110}, "percent_of_heat_by_frequency_cm-1": {"0 to 50": 75, "50 to 100": 14, "100 to 150": 2, "150 to 200": 2, "200 to 250": 2, "250 to 300": 0, "300 to 350": 0, "over 350": 5}, "percent_of_heat_by_branch": {"1": 25, "2": 28, "3": 19, "4": 5, "5": 3, "6": 1, "7 to 66": 19}, "modes_that_carry_the_most_heat": [{"branch": 2, "at": "q = (1/7, 0, 0)", "equivalent_wavevectors": 2, "frequency_cm-1": 12, "speed_km_per_s": 2.2, "lifetime_ps": 47, "percent_of_heat": 4.1}, {"branch": 2, "at": "q = (0, 0, 1/7)", "equivalent_wavevectors": 2, "frequency_cm-1": 12, "speed_km_per_s": 2.3, "lifetime_ps": 39, "percent_of_heat": 3.7}, {"branch": 3, "at": "q = (0, 0, 1/7)", "equivalent_wavevectors": 2, "frequency_cm-1": 20, "speed_km_per_s": 3.7, "lifetime_ps": 14, "percent_of_heat": 3.3}, {"branch": 3, "at": "q = (0, 1/3, 0)", "equivalent_wavevectors": 2, "frequency_cm-1": 34, "speed_km_per_s": 4.2, "lifetime_ps": 6.4, "percent_of_heat": 3.1}, {"branch": 3, "at": "q = (1/7, 0, 0)", "equivalent_wavevectors": 2, "frequency_cm-1": 27, "speed_km_per_s": 4.9, "lifetime_ps": 7.2, "percent_of_heat": 3.0}, {"branch": 1, "at": "q = (1/7, 0, 0)", "equivalent_wavevectors": 2, "frequency_cm-1": 12, "speed_km_per_s": 2.3, "lifetime_ps": 30, "percent_of_heat": 2.7}, {"branch": 1, "at": "q = (0, 0, 1/7)", "equivalent_wavevectors": 2, "frequency_cm-1": 11, "speed_km_per_s": 2.1, "lifetime_ps": 28, "percent_of_heat": 2.1}, {"branch": 3, "at": "q = (1/7, 0, −1/7)", "equivalent_wavevectors": 2, "frequency_cm-1": 32, "speed_km_per_s": 4.4, "lifetime_ps": 6.2, "percent_of_heat": 1.9}], "heat_capacity_weighted_anharmonic_linewidth_percent_of_frequency": 6.2, "cubic_forces_at_classical_thermal_displacements_percent_of_harmonic": 27, "four_phonon_percent_of_heat_carrying_phonons_scattering": 14, "tunnelling_percent_of_conductivity": 34}, "ground_state": {"method": "r²SCAN+rVV10", "program": "dft", "energy_above_hull_meV_per_atom": 3, "magnetic_order": "none"}, "notes_on_the_results": {"notes": ["The conductivity would be 12% higher without four-phonon scattering, and 1% lower in the relaxation-time approximation.", "Our own correction for the longest sound waves, which phono3py's mesh samples poorly, gives 10% of the conductivity.", "The grains' walls are taken to scatter every phonon. The conductivity in grains includes 0.21 W/(m K) of tunnelling, which was calculated again with the walls' scattering added to the modes' widths. The values by axis within one grain include tunnelling.", "Tunnelling isn't calculated again for the mean values without four-phonon scattering and with one isotope of each element, but is held at 0.21 W/(m K).", "By the fitted force constants, the lowest optical mode at Γ is 44 cm⁻¹, moving the atoms mostly along c, with 87% of its kinetic energy on Ba (85% on Ba2) and 11% on S; and the lowest mode of the waves that double the cell, at the zone-boundary point q = (1, 0, 0) ≡ (0, 1, 0), is 9 cm⁻¹, moving the atoms mostly along c, with 78% of its kinetic energy on Ba (75% on Ba2) and 20% on S (11% on S2). Under 40 cm⁻¹ the fit can be off by tens of cm⁻¹, and can hide a weak instability. A mode can be low because its atoms are heavy, so these shares needn't show which atom is held most loosely.", "At 600 K its phonons are strongly damped. Heat then also shifts their frequencies, which is left out, and can change the value by a third or more.", "In its harmonic spectrum, by frozen waves, a mode at Γ or on the zone's boundary is too soft, beside the calculation's noise, to be sure of its frequency or that it's real."]}, "run_times": {"this_property": ["Drawing of randomly displaced supercells: 2 s on 4 vCPUs (Intel Xeon).", "r²SCAN+rVV10 single point, 74 runs: from 8 s (66 atoms, 4 k-points) to 36 s (110 atoms, 2×2×2 k-mesh) on 16 vCPUs, summing to 22 min.", "r²SCAN DFPT permittivity and Born charges with their ground state (22 atoms, 16 k-points, further k-points of its own for the field's response): 21 s on 16 vCPUs (AMD EPYC).", "phono3py and FourPhonon, phonon Boltzmann transport with three-phonon scattering and randomly sampled four-phonon processes, after a fit of force constants to given forces (22 atoms, 294 three-phonon q-points): 7.5 min on 16 vCPUs (AMD EPYC).", "Together these used 8.0 vCPU-hours."]}}